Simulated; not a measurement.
{"formula": "Sr4CuFe3O12", "space_group": "Im-3m", "property": "Bader charges", "method": {"name": "r²SCAN+U (U = 3 eV on Cu and 2.5 eV on Fe), with Bader's analysis of the density", "program": "our DFT code", "known_error": "In our tests on over 100 crystals, our DFT code's and VASP's mean charges of an element differed by 0.01 e in the median, and by about 0.3 e at most, in perchlorates, where our DFT code's match a calculation with all the electrons."}, "notes": ["A Bader charge is not an oxidation state: in a salt it's usually smaller, and in an alloy it also counts how the atoms share the space.", "Our own script averages the atoms' charges, and gives any maximum of the density on a bond between two like atoms of a non-metal or metalloid to those atoms.", "Electrons between the atoms, as in an electride, count as an atom's unless the density has a maximum there.", "The remaining notes are on the crystal's structure and ground state.", "r²SCAN+U can choose the wrong magnetic order, or give one to a crystal that really has none."], "caution": "The crystal's structure or ground state is in some doubt; see the notes after the results.", "values": {"mean_charges_e": {"Sr": 1.64, "Cu": 1.37, "Fe": 1.96, "O": -1.15}, "mean_basin_volumes_Å3": {"Sr": 15.1, "Cu": 7.6, "Fe": 6.5, "O": 11.7}}, "structure": {"cell": {"a": 7.696}, "sites": [["Sr", "8c", 0.25, 0.25, 0.25], ["Cu", "2a", 0, 0, 0], ["Fe", "6b", 0, 0.5, 0.5], ["O", "12d", 0.25, 0, 0.5], ["O", "12e", 0.2587, 0, 0]], "relaxed_in": "r²SCAN+U (U = 3 eV on Cu and 2.5 eV on Fe)", "starting_structure": "a calculated one from the Alexandria database"}, "ground_state": {"method": "r²SCAN+U", "program": "our DFT code", "energy_above_hull_meV_per_atom": 41, "magnetic_order": "ferrimagnetic"}, "notes_on_the_results": {"notes": ["The remaining notes are on the crystal's structure and ground state.", "The crystal comes out as a metal with its U, which suits insulators: a U favours moments, and an order of charges or orbitals that would open a gap can be missed."]}, "run_times": {"this_property": ["Our DFT code, r²SCAN+U single point with Bader charges (20 atoms, 8×8×8 k-mesh, spin-polarised): 22 s on 16 vCPUs (AMD EPYC)."]}}